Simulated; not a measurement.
{"formula": "K6I5Br", "space_group": "C2/m", "property": "orbital make-up of the electronic states", "method": {"name": "r²SCAN+rVV10, with Löwdin's projections of the states", "program": "our DFT code", "known_error": "In our tests on 61 crystals, our DFT code and VASP agreed within 0.05 eV on a centre and 1 point on a share nine times in ten, but another choice of orbitals often changes a share by 10 to 60% of itself, and typically moves a centre by 0.1 eV, or by 0.3 for an early metal's d and 0.7 for a metal's p."}, "notes": ["Our DFT code projects the states on free atoms' orbitals, made orthogonal by Löwdin's method, and our own script averages over energy, so counts and shares are approximate.", "A shell's centre is the mean energy of the middle 80% of its filled states, over all its element's atoms, and its marks are the means around their 10% and 90% points. Its count includes its share of the bonds, so a formally empty shell has one too.", "Energies are from the valence-band top, and states are counted down to −17 eV. A shell may have gaps between its marks, so its centre is a mean and needn't be a level. Weight in a distant band can pull a mark far out, and the centre too.", "The shares of the highest filled and the lowest empty state are means over any states that are degenerate with them. Those within 0.3 eV can differ, since a flatter band nearby can outweigh that state.", "These states are calculated without spin–orbit coupling, which would split Br 4p and I 5p.", "The remaining notes are on the crystal's structure and ground state.", "The gap of a halide in r²SCAN+rVV10 is typically 25 to 35% too narrow, by our tests.", "With spin–orbit coupling a gap in r²SCAN+rVV10 is usually too narrow, so it needn't be nearer the real one than the gap without."], "caution": "Some of these results are doubtful; see the notes after them.", "values": {"filled_shells": {"K 3p": {"electrons_per_atom": 6.0, "centre_eV": -12.22, "lower_mark_eV": -12.3, "upper_mark_eV": -12.1}, "I 5p": {"electrons_per_atom": 5.7, "centre_eV": -0.56, "lower_mark_eV": -1.1, "upper_mark_eV": -0.2}, "Br 4p": {"electrons_per_atom": 5.8, "centre_eV": -1.1, "lower_mark_eV": -1.3, "upper_mark_eV": -0.7}}, "shares_within_0.3_eV_of_the_valence_band_top_percent": {"I 5p": 98, "Br 4p": 1, "the rest": 1}, "shares_within_0.3_eV_of_the_conduction_band_bottom_percent": {"I 5p": 2, "the rest": 98}, "shares_of_the_highest_filled_state_percent": {"I 5p": 97, "Br 4p": 2, "the rest": 1}, "shares_of_the_lowest_empty_state_percent": {"the rest": 100}}, "structure": {"cell": {"a": 8.491, "b": 14.701, "c": 8.487, "beta": 109.5}, "sites": [["K", "4i", 0.2604, 0, 0.7451], ["K", "8j", 0.2417, 0.3392, 0.7429], ["I", "2a", 0, 0, 0], ["I", "4g", 0, 0.3299, 0], ["I", "4h", 0, 0.1661, 0.5], ["Br", "2d", 0, 0.5, 0.5]], "relaxed_in": "r²SCAN+rVV10", "starting_structure": "a calculated one from the Alexandria database"}, "ground_state": {"method": "r²SCAN+rVV10", "program": "our DFT code", "energy_above_hull_meV_per_atom": 4, "magnetic_order": "none"}, "notes_on_the_results": {"notes": ["The highest energy at which K 3p holds most of the states is −12.05 eV, and the next band begins 1.20 eV above that.", "The rest of the states lies in shells that aren't named, such as most elements' outer s, or in no orbital, as between the atoms. At the conduction-band bottom it is so large that the named shells are a poor description. Most metals' empty p shells aren't projected on, so their neighbours' counts and shares take in part of that weight."]}, "run_times": {"this_property": ["Our DFT code, r²SCAN+rVV10 single point with density of states (12 atoms, 4×4×4 k-mesh, 448-point k-mesh for the density of states): 99 s on 16 vCPUs (Intel Xeon)."]}}